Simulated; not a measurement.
{"formula": "YCuO2", "space_group": "P6_3/mmc", "property": "core-level shift in X-ray photoemission", "of": {"line": "Cu 2p", "reference": "copper, in space group 225"}, "method": {"name": "r²SCAN without spin–orbit coupling, with a core electron taken out of one atom in a supercell of 72 atoms, and the valence electrons relaxed (ΔSCF). Our own script subtracts the reference crystal's result", "program": "VASP 6.6.1, with our DFT code and pydefect 0.10.1 for a charged supercell's images", "known_error": "In our tests on 16 lines of oxides with a gap, 11 shifts were 0.4 to 1.5 eV above the measured ones, by 1.1 on average, and the others, which were Ti's and those of the narrow-gap Bi₂O₂Se, were up to 0.8 below them."}, "notes": ["The hole leaves the supercell charged. The screening part includes a correction of +0.42 eV for its periodic images, with the electrons' permittivity of 4.2 to 4.9 that our DFT code gives in r²SCAN.", "Counted from the valence band's top, as the known error's measurements of such crystals are too, a shift tells as much of that top as of the atom's charge. Counted from the Fermi level, as most spectra are, the line would lie higher by up to that top's real distance from the conduction band. The top is r²SCAN's, whose error differs between kinds of state, so a small shift between two crystals with unlike tops may be the functional's.", "A positive shift is a higher binding energy than the reference's. The initial-state part is from the level's depth in the ground state, and the screening part is positive where the hole is screened less well than in the reference. Satellites, vibrations and surfaces are left out.", "The level's depth is from the crystal's own cell, and the screening part from two runs of the supercell with the same settings, with the hole and without. There the hole's atom is a species of its own, and the others may have softer PAW files.", "The reference was calculated at its measured structure.", "The remaining notes are on the crystal's structure and ground state.", "r²SCAN binds monovalent Cu in oxides too weakly against divalent Cu and the metal, by about 0.1 eV for each Cu atom in our test against measurement. So it makes Cu₂O unstable against CuO and Cu, though the real one is stable.", "r²SCAN puts Cu's and Ag's filled d levels too high, so such a compound's gap is typically 0.8 to 1.5 eV too narrow, and can close."], "values": {"binding_energy_from_the_valence_band_top_eV": 932.08, "binding_energy_shift_eV": -0.62, "initial_state_part_eV": -1.88, "screening_part_eV": 1.27, "counted_from": "the valence band's top", "reference_counted_from": "the Fermi level"}, "structure": {"cell": {"a": 3.533, "c": 11.329}, "sites": [["Y", "2a", 0, 0, 0], ["Cu", "2c", "1/3", "2/3", 0.25], ["O", "4f", "1/3", "2/3", 0.0904]], "relaxed_in": "r²SCAN", "starting_structure": "a calculated one from the Materials Project"}, "ground_state": {"method": "r²SCAN", "program": "our DFT code", "energy_above_hull_meV_per_atom": 20, "magnetic_order": "none"}, "run_times": {"this_property": ["Our DFT code, r²SCAN DFPT permittivity and Born charges with their ground state (8 atoms, 98 k-points, 128-point k-mesh for the field's response in a reduced basis): 1.9 min on 4 vCPUs (Intel Xeon).", "pydefect, image-charge correction: 2 s on 4 vCPUs (AMD EPYC).", "Its runs, timed or not, include those on its reference."]}}